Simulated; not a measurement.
{"formula": "MgRh5In4", "space_group": "P4/mmm", "property": "optical response and colour of a metal", "method": {"name": "r²SCAN", "program": "dft", "known_error": "In our tests on 21 metals, its reflectance near 633 nm missed the measured one by 4 percentage points in the median, but by 19 to 28 in copper, TiN and AuAl₂, and in an earlier test by 38 in VN."}, "notes": ["The spectrum is that of independent particles, without local fields or spin–orbit coupling. The free electrons' damping isn't calculated, but taken as 0.1 eV. The transitions between bands are smeared by 0.1 eV, and their lifetimes, which would smooth peaks and dips, are left out.", "A reflectance is a flat surface's at normal incidence, and the colour is that of its mirror reflection in daylight. They and ε are means over polarisations. The film is free-standing and has that mean ε, and the sunlight is AM1.5G. The sphere is far smaller than the wavelength, and a value for a range is a mean over photon energy.", "The lowest plasmon is taken as the first energy at which ε₁ rises through zero with an ε₂ under 2, or under 5 if that zero is sharp. The strongest peak of energy loss can lie far higher. Over 8 eV ε₁ often grazes zero, so the plasmon can be many eV wide, and another zero could have counted. Its energy hasn't been tested against measurement."], "values": {"unscreened_plasma_energy_of_free_electrons_eV": 4.36, "least_unscreened_plasma_energy_over_polarisations_eV": 3.86, "polarisation_of_plasmon_and_onset": "across c", "lowest_plasmon_eV": 12.98, "interband_onset_eV": null, "reflectance_percent": {"450 nm": 48, "550 nm": 51, "633 nm": 53, "650 nm": 54}, "permittivity_at_633_nm": {"ε1": -1.2, "ε2": 18}, "interband_ε2": {"0.5 eV": 25, "0.75 eV": 24, "1 eV": 25, "1.25 eV": 24, "1.5 eV": 21, "2 eV": 18, "3 eV": 10, "5 eV": 10}, "plasmonic_quality_−ε1/ε2_at_633_nm": 0.06, "colour_CIELAB": {"L*": 77, "a*": 1, "b*": 4, "C*": 4}, "sunlight_absorbed_by_an_opaque_piece_percent": 45, "daylight_through_a_10_nm_film_percent": 29, "width_of_hyperbolic_range_eV": 0.0, "absorption_of_a_small_sphere_in_water_um2_per_um3": {"400 to 700 nm": 19, "700 to 1350 nm": 6.2}, "mean_interband_ε2_from_800_to_2500_nm": 24}, "structure": {"cell": {"a": 3.189, "c": 15.844}, "sites": [["Mg", "1a", 0, 0, 0], ["Rh", "1d", 0.5, 0.5, 0.5], ["Rh", "2h", 0.5, 0.5, 0.0974], ["Rh", "2h", 0.5, 0.5, 0.2981], ["In", "2g", 0, 0, 0.1936], ["In", "2g", 0, 0, 0.3981]], "relaxed_in": "r²SCAN", "starting_structure": "a calculated one from the Alexandria database"}, "ground_state": {"method": "r²SCAN", "program": "dft", "energy_above_hull_meV_per_atom": 30, "magnetic_order": "none"}, "notes_on_the_results": {"notes": ["The free electrons' plasma energy is 4.36 eV (4.6 across c and 3.9 along c). The plasmon is given for light polarised across c, where the crystal conducts best. That polarisation's ε₁ first rises through zero at 1.71 eV, but with an ε₂ of 20 that is too damped to count as a plasmon. The lowest zero that is sharp, or has little loss, is the plasmon at 12.98 eV.", "Up to 8 eV, the mean ε₂ of the transitions between bands has local peaks of 11 at 5.1 eV and 8.7 at 7.1 eV. For light polarised across c, the ε₂ of the transitions between bands is already over 1 at 0.3 eV, the lowest energy that is looked at, so no onset is given. A clear window, in which it stays under 1 just above the plasmon, is looked for only where the plasmon lies under 5 eV.", "Between 0.5 and 5 eV, a small sphere of it in water absorbs with its most prominent peak at 3.75 eV, where its cross-section for each volume is 48 μm² per μm³ and ε is 0.22 + 6.1i. The sphere's plasmon needs ε₁ near −3.5 and a small ε₂.", "From 1.40 eV to 1.70 eV, ε₁ is negative for one polarisation and positive for another, and that is the widest of several such stretches. But to count as hyperbolic it has to be larger in size than ε₂ in both, and no such range is 0.05 eV wide. Within that stretch it comes nearest at 1.52 eV, where ε is −0.98 + 22i across c and 1.0 + 21i along c."]}, "run_times": {"this_property": ["r²SCAN single point with independent-particle optics (10 atoms, 392 k-points, 149 bands, k·p interpolation between the k-points): 1.8 min on 4 vCPUs (AMD EPYC)."]}}